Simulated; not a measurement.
{"formula": "Sc2AgAl8", "space_group": "P4/mmm", "property": "plasma frequency and Fermi velocity", "method": {"name": "r²SCAN", "program": "The DFT code and BoltzTraP2 26.3.1", "known_error": "In our tests on 28 metals, its plasma frequencies missed the measured ones by 13% in the median and were mostly too high, most of all in the magnets Fe and FeSn, at 1.7 and 2.6 times the measured."}, "notes": ["BoltzTraP2 interpolated the bands from 1734 irreducible k-points. The sums over the Fermi surface are at 300 K, without spin–orbit coupling. The plasma frequency is Drude's, unscreened. All electrons are taken to have one mean free path λ, which isn't calculated. Correlations that make electrons heavier are left out."], "values": {"plasma_frequency_eV": 4.45, "rms_fermi_velocity_1e5_m_per_s": 5.97, "resistivity_times_mean_free_path_1e-16_ohm_m2": 17.0, "lowest_plasma_frequency_eV": 3.17, "highest_plasma_frequency_eV": 4.97, "resistivity_times_mean_free_path_along_best_axis_1e-16_ohm_m2": 14.6, "resistivity_times_mean_free_path_along_worst_axis_1e-16_ohm_m2": 25.6}, "structure": {"cell": {"a": 4.185, "c": 11.005}, "sites": [["Sc", "2g", 0, 0, 0.3197], ["Ag", "1a", 0, 0, 0], ["Al", "2e", 0, 0.5, 0.5], ["Al", "2h", 0.5, 0.5, 0.3132], ["Al", "4i", 0, 0.5, 0.1393]], "relaxed_in": "r²SCAN", "starting_structure": "a calculated one from the Alexandria database"}, "ground_state": {"method": "r²SCAN", "program": "dft", "energy_above_hull_meV_per_atom": 61, "magnetic_order": "none"}, "notes_on_the_results": {"notes": ["The plasma frequency is 4.97 eV in the ab plane and 3.17 along c, with a root mean square of 4.45. On their own k-mesh, these sums have 0.37 states per eV and atom at the Fermi level.", "The resistivity times λ is 14.6 × 10⁻¹⁶ Ω m² in the ab plane and 25.6 along c, with a harmonic mean of 17.0."]}, "run_times": {"this_property": ["r²SCAN single point with band energies (11 atoms, 256 k-points, bands at 50 k-points): 12 s on 4 vCPUs (AMD EPYC).", "r²SCAN single point with band energies, 8 runs (11 atoms, 256 k-points): from 6 s (bands at 115 k-points) to 27 s (bands at 1,734 k-points) on 16 vCPUs (AMD EPYC), summing to 93 s.", "BoltzTraP2, band interpolation and Boltzmann transport, 5 runs (11 atoms, 5 bands): from 6 s (50 irreducible k-points) to 33 s (1,734 irreducible k-points) on 4 vCPUs, summing to 62 s.", "Together these used 30 vCPU-minutes."]}}